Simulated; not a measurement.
{"formula": "La2Co", "space_group": "C2/m", "property": "orbital make-up of the electronic states", "method": {"name": "r²SCAN+rVV10, with Löwdin's projections of the states", "program": "our DFT code", "known_error": "In our tests on 61 crystals, our DFT code and VASP agreed within 0.05 eV on a centre and 1 point on a share nine times in ten, but another choice of orbitals often changes a share by 10 to 60% of itself, and typically moves a centre by 0.1 eV, or by 0.3 for an early metal's d and 0.7 for a metal's p."}, "notes": ["Our DFT code projects the states on free atoms' orbitals, made orthogonal by Löwdin's method, and our own script averages over energy, so counts and shares are approximate.", "A shell's centre is the mean energy of the middle 80% of its filled states, over all its element's atoms, and its marks are the means around their 10% and 90% points. Its count includes its share of the bonds, so a formally empty shell has one too.", "Energies are from the Fermi level, and states are counted down to −12 eV, or −17 for La 5d. A shell may have gaps between its marks, so its centre is a mean and needn't be a level. Weight in a distant band can pull a mark far out, and the centre too.", "Densities of states are of both spins, and are converged to about 5%, except beside narrow peaks and in dips. Those at the Fermi level are averaged over about 0.1 eV, so beside a steep edge they take in its tail.", "The rest of the states lies in shells that aren't named, such as most elements' outer s, or in no orbital, as between the atoms. Most metals' empty p shells aren't projected on, so their neighbours' counts and shares take in part of that weight.", "The d shell of La is wide enough to take in part of the neighbours' states, so its weight in the filled states and at the Fermi level can be too high.", "The f shell of La is empty in the free atom, so its count is mixed in from other states, and its weight in the filled states and at the Fermi level depends much on the projection.", "The remaining notes are on the crystal's structure and ground state.", "r²SCAN puts the magnetic metals Cr, Fe and Co too low in energy beside many of their compounds, so one that has been made can seem unstable, most of all where that element is among its competing phases."], "values": {"filled_shells": {"La 5d": {"electrons_per_atom": 2.3, "centre_eV": -1.63, "lower_mark_eV": -2.9, "upper_mark_eV": -0.4}, "La 4f": {"electrons_per_atom": 0.2, "centre_eV": -1.43, "lower_mark_eV": -2.5, "upper_mark_eV": -0.3}, "Co 3d": {"electrons_per_atom": 7.9, "centre_eV": -1.77, "lower_mark_eV": -2.5, "upper_mark_eV": -1.0}}, "states_at_the_fermi_level_per_eV_per_atom": 0.62, "mean_states_per_eV_per_atom_in_ranges_from_the_fermi_level": {"−1.5 to 0 eV": 1.17, "−0.3 to 0 eV": 0.75, "0 to 0.3 eV": 0.74, "0 to 1.5 eV": 1.3}, "shares_at_the_fermi_level_percent": {"La 5d": 58, "Co 3d": 18, "La 4f": 6, "the rest": 18}, "states_at_the_fermi_level_per_eV_per_atom_of_its_element": {"La 5d": 0.53, "La 4f": 0.058, "Co 3d": 0.33}}, "structure": {"cell": {"a": 13.098, "b": 3.829, "c": 8.707, "beta": 130.36}, "sites": [["La", "4i", 0.0609, 0, 0.3553], ["La", "4i", 0.2858, 0, 0.8567], ["Co", "4i", 0.4098, 0, 0.3093]], "relaxed_in": "r²SCAN+rVV10", "starting_structure": "a calculated one from the Open Quantum Materials Database"}, "ground_state": {"method": "r²SCAN+rVV10", "program": "our DFT code", "energy_above_hull_meV_per_atom": 60, "magnetic_order": "none"}, "notes_on_the_results": {"notes": ["Within 1.5 eV of the Fermi level the density of states, per eV and atom and averaged over about 0.1 eV, is highest (2.66) at the lower end of that range. Within 1.5 eV of the Fermi level it is lowest (0.62) at +0.05 eV.", "The remaining notes are on the crystal's structure and ground state.", "Another structure of this formula, one from Alexandria in space group Pnma, lies 39 meV per atom below the crystal."]}, "run_times": {"this_property": ["Our DFT code, r²SCAN+rVV10 single point with density of states (6 atoms, 10×10×10 k-mesh, 19×19×19 k-mesh for the density of states): 1.7 min on 16 vCPUs (AMD EPYC)."]}}